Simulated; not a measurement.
{"formula": "BaVS3", "space_group": "P6_3/mmc", "property": "magnetocrystalline anisotropy and orbital moments", "method": {"name": "r²SCAN with spin–orbit coupling, in the projected form, by second variation, summed by tetrahedra", "program": "dft", "known_error": "On 20 ferromagnetic metals in our tests, given their measured structures and orders, it had the measured easy direction for 16 and the anisotropy constant within a factor of two for 10, but another order can reverse its sign. r²SCAN has no unique form for spins that can tilt. On 60 random magnets with small cells, in the DFT code but with smearing, older PAW data and coarser k-meshes, the spin–orbit part in its multicollinear form, which we trust less, differed from the projected form's by a median of 21%, and had the other sign for 6. In the projected form, second variation came within 10% of self-consistent runs for 56 of the 58 of those that had both."}, "notes": ["The anisotropy is for 0 K, and includes the dipolar energy. We haven't tested the orbital moments against measurements.", "The remaining notes are on the crystal's structure and ground state.", "A real form can lie above another if it is made at high pressure or temperature. DFT can also misrank two forms, as r²SCAN puts rutile above anatase, and hcp Co above bcc.", "Without a U, r²SCAN can turn an insulating sulfide or selenide with moments into a metal, as r²SCAN did GaV₄S₈ in our tests, though most such metals had no gap in HSE06 either.", "r²SCAN can give a metal moments that are too large, or that the real one lacks, and can choose the wrong order."], "caution": "The crystal's structure or ground state is in some doubt; see the notes after the results.", "values": {"anisotropy_constant_MJ_per_m3": 0.24, "anisotropy_energy_meV_per_magnetic_atom": 0.17, "easy_axis": "c", "direction_is_clear_of_the_k_point_error": true, "spin_magnetisation_T": 0.1, "orbital_moments_μB": {"spins along c": {"V": -0.032, "S": 0.003}, "spins along a": {"V": -0.017, "S": 0.002}}}, "structure": {"cell": {"a": 6.7, "c": 5.769}, "sites": [["Ba", "2c", "1/3", "2/3", 0.25], ["V", "2a", 0, 0, 0], ["S", "6h", 0.8374, 0.6748, 0.25]], "relaxed_in": "r²SCAN", "starting_structure": "a measured one from the Crystallography Open Database"}, "ground_state": {"method": "r²SCAN", "program": "dft", "energy_above_hull_meV_per_atom": 44, "magnetic_order": "ferromagnetic"}, "notes_on_the_results": {"notes": ["Spin–orbit coupling is added to the collinear state by second variation. In r²SCAN the spin moments within atomic spheres are V 1.13, S −0.08 μB.", "The easy axis is c. Spins at right angles to it, along a, cost 0.168 meV per magnetic atom more, so K = 0.240 MJ/m³, to within about 0.021 from the k-points and how they are summed.", "In meV per magnetic atom, the energy along a less that along c is made of +0.146 from spin–orbit coupling in second variation with smearing, +0.011 from removing the smearing and +0.010 from the dipolar fields between the atoms (without a sample's shape). Half the change in each element's spin–orbit energy is Ba +0.003, V +0.121, S +0.023. That splits what two elements cause together equally between them, and would add up to the first part if second order were exact.", "Orbital moments are means over a site's atoms, projected on orthogonalised (Löwdin) atomic orbitals, in second variation, and positive where parallel to the atom's spin.", "The anisotropy field 2|K|/M would be 5.8 T and the hardness 5.31, but no field, magnetic hardness or energy product is given as a value where μ₀M is under 0.2 T.", "The dipolar part is summed over the spin density of the run without spin–orbit coupling. It leaves out each atom's field on itself, taking an atom to be all the points that lie nearest to it. With touching spheres as the atoms, it would be +0.009 meV per magnetic atom, in place of +0.010.", "In its projected form, r²SCAN sees the spin density only along the direction that is being tested, so a tilt of the spins away from that direction has no exchange field.", "By the DFT code's own check, the state without spin–orbit coupling may be unstable. No lower one was sought, and it could have another anisotropy.", "The finest k-mesh has 2,016 points. The directions' energies are summed on it by tetrahedra, which have no smearing but converge more slowly with the k-mesh. The density, the spin and orbital moments and the elements' shares have a Gaussian smearing of 0.1 eV. The PAW data and the cutoff, of 429 eV, are the defaults of the DFT code.", "The remaining notes are on the crystal's structure and ground state.", "Another structure of this formula, a measured one (COD 1008375) in space group Cmc2_1, lies 29 meV per atom below the crystal.", "The V ions lie on a symmetry axis and, by a rough count from the net moment, may have their d level partly filled. Uniform strains that split it led to no clearly lower state, but no run started from a Jahn–Teller distortion that alternates from ion to ion. So r²SCAN could have missed a gap that needs such a distortion, or an order of the orbitals or charges."]}, "run_times": {"this_property": ["r²SCAN single point (10 atoms, 252 k-points, spin-polarised): 21 s on 4 vCPUs (Intel Xeon).", "NumPy and SciPy, dipolar sum over the spin density: 8 s on 4 vCPUs (Intel Xeon).", "r²SCAN single point with force-theorem magnetic anisotropy, continued from the converged state (10 atoms, 252 k-points, 2,016-point k-mesh for the non-self-consistent bands, spin-polarised): 2.4 min on 4 vCPUs (Intel Xeon).", "Together these used 11 vCPU-minutes."]}}